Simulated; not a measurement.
{"formula": "CsCd4As3", "space_group": "P4/mmm", "property": "electric field gradients and quadrupole couplings", "method": {"name": "r²SCAN+rVV10", "program": "dft", "known_error": "In our tests on 74 crystals, 83 quadrupole couplings of various elements lay typically 10% from the measured ones, and within 25% four times in five, though small ones can be far off."}, "notes": ["The gradients are for atoms at rest. Vzz is the tensor's principal value of largest size. A coupling is the size of eQVzz/h, for the isotope's tabulated quadrupole moment Q (Stone, IAEA, INDC(NDS)-0833, 2021). A site's number counts its element's sites in the structure's order."], "caution": "The crystal's structure or ground state is in some doubt; see the notes after the results.", "structure": {"cell": {"a": 4.498, "c": 10.788}, "sites": [["Cs", "1a", 0, 0, 0], ["Cd", "4i", 0, 0.5, 0.3365], ["As", "1b", 0, 0, 0.5], ["As", "2h", 0.5, 0.5, 0.1981]], "relaxed_in": "r²SCAN+rVV10", "starting_structure": "a measured one from the Crystallography Open Database"}, "values": {"sites": {"Cs": {"Vzz_1e21_V_per_m2": -0.21, "asymmetry": 0.0, "isotope": "133Cs", "quadrupole_coupling_size_MHz": 0.017, "highest_NQR_line_MHz": 0.004}, "Cd": {"Vzz_1e21_V_per_m2": -9.19, "asymmetry": 0.54}, "As1": {"Vzz_1e21_V_per_m2": 0.76, "asymmetry": 0.0, "Vzz_axis": "along c", "isotope": "75As", "quadrupole_coupling_size_MHz": 5.74, "highest_NQR_line_MHz": 2.87}, "As2": {"Vzz_1e21_V_per_m2": -0.021, "asymmetry": 0.0, "Vzz_axis": "along c", "isotope": "75As", "quadrupole_coupling_size_MHz": 0.16, "highest_NQR_line_MHz": 0.08}}}, "ground_state": {"method": "r²SCAN+rVV10", "program": "dft", "energy_above_hull_meV_per_atom": 0, "magnetic_order": "none"}, "notes_on_the_results": {"notes": ["By Löwdin's projections, As1's p orbital along the axis of Vzz holds 1.58 electrons, and the two across it 1.58 each on average; As2's p orbital along the axis of Vzz holds 1.46 electrons, and the two across it 1.44 each on average. These counts move charge from anions to cations, so they compare only between sites with like neighbours, and to about 0.03 electron. In our tests an imbalance of under 0.2 electron followed the gradient poorly.", "The remaining notes are on the crystal's structure and ground state.", "An estimate puts this formula's other structure higher. It rests on a stored DFT result in the DFT code's r²SCAN, shifted by a fit to the scale of the DFT code's r²SCAN+rVV10. Only the shift depends on a structure that a learned potential relaxed.", "At its size, the gap in r²SCAN+rVV10 is typically 20 to 40% too narrow, by our tests, and can be under half the real one."]}, "run_times": {"this_property": ["r²SCAN+rVV10 single point with electric field gradients (8 atoms, 196 k-points): 12 s on 4 vCPUs (AMD EPYC).", "r²SCAN+rVV10 single point (8 atoms, 196 k-points): 18 s on 4 vCPUs (AMD EPYC).", "Together these used 2.0 vCPU-minutes."]}}